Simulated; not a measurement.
{"fragment": "CH2OH", "formula": "CH3O", "covered_by": "N(CH3)2*, 5 in the cell, or 4.5 a nm²", "face": "Mo(110)", "about": "Part of a network of reactions for the thermal atomic layer deposition of Mo on itself. The slab was cut from the crystal at rev-vdW-DF2's lattice (a = 3.149 Å), and is 6.7 Å thick, with its lowest 50% of atoms held. In rev-vdW-DF2's tests of this slab with Cl, CO and an adatom, a finer k-mesh than the energies' moved an energy of adsorption by up to 0.03 eV (1.5%), a wider cell (where the site was the same) by 0.02 eV (0.8%), and more held layers by 0.02 eV (0.9%), where the percentages are of those energies' mean size. ", "method": "Plane-wave PAW DFT in our DFT code. rev-vdW-DF2 made the structures and vibrations, from starts that learned potentials proposed, and r²SCAN+rVV10, optB88-vdW and RPBE are single points on those structures. optB88-vdW is close kin to rev-vdW-DF2, so their agreement shows little. RPBE has no dispersion, so it binds large fragments too weakly, to the slab and to each other. A star marks what is adsorbed. Energies are electronic, with no zero-point energy unless they say so. PET-MAD ran with D3 dispersion. The slab is Mo64, with its lowest 32 atoms held, in a cell of 1.12 nm² by 22.5 Å, with a dipole correction. Its k-mesh is 2×2 shifted for structures and 3×3 for energies, which are extrapolated from a Gaussian smearing of 0.2 eV. Each energy had a search for lower electronic states. rev-vdW-DF2's also tested for a magnet, and the other methods have spin only where it found one. In a bond or a structure the slab's atoms are marked (s) and the layer's (l), and z is from the slab's highest atom under the layer alone. Atoms count as bonded within 1.22 times the sum of their covalent radii plus 0.1 Å, and hollows of different stacking aren't told apart. Wavenumbers are with the slab held still, so by the reduced mass the stretch of a bond to one of its atoms is too low, by up to about half where that atom is much the lighter. The layer is held still too, so the stretch of a heavy atom's bond to one of its light atoms can be several times too low. The layer's copies are spectators, and whatever the equation names is added to them. Every structure has that same count, which stay whole on the slab but are arranged anew, and its energy is taken against the layer alone, as its own search arranged it, which needn't be the lowest way. What is added can squeeze the spectators into the rest of a small cell, which can cost more than on a wide face at this coverage. Only a metal atom that is added, bare or in a complex, may bond to spectators, and not if one of its ligands is their like. Any other bond to one counts as another species, and so as another step. Whether such a layer would form, or last at a process's temperature, isn't tested here.", "the_layer_alone_in_rev-vdW-DF2": {"copies_by_their_bonds": {"N to 2 Mo": 3, "H to 1 Mo; N to 2 Mo": 2}}, "known_errors": ["Against 9 binding energies of H, O and small molecules on Ru, Rh and Ir, derived from measurements, the mean absolute error was 0.33 eV (29% of the mean size) in rev-vdW-DF2, 0.49 (43%) in r²SCAN+rVV10, 0.33 (29%) in optB88-vdW and 0.29 (25%) in RPBE. In rev-vdW-DF2, all of them were too strong. RPBE's error is mostly that of NH₃ and two alkanes, which it binds too weakly or not at all. In rev-vdW-DF2, 7 differences between them of over 0.2 eV (0.61 on average) were 25% off, and 100% had the right sign. So rev-vdW-DF2 missed our pass mark (0.2 eV and 25%, with differences under 50% off and 85% right in sign). Trends between faces are barely tested. No measured case had a halogen, a precursor or a large ligand, or was on Mo or a compound.", "That check is of clean faces. Among spectators only two values were checked, water's binding among O on Ru and CO's barrier to burning among O on Rh (with 0.44 of a layer, against the measured 0.5), and the mean absolute error was 0.18 eV (20% of the mean size) in rev-vdW-DF2, 0.33 (37%) in r²SCAN+rVV10, 0.18 (21%) in optB88-vdW and 0.27 (30%) in RPBE. These are too few for a pass.", "A lower arrangement may exist. A fragment that is no step's reactant has seldom had such a start.", "Of 161 random states and tops on covered faces, a search twice as long from another seed found one lower by over 0.1 eV for 29 (18%), by 1.12 eV at most, and only a higher one for 25. It found one for 1 of the 2 that had none.", "In 14 random cases with no spin in the narrower cells, VASP's r²SCAN+rVV10 gave the saddles' heights over their two ends within 0.008 eV of this program's on average (1.0% of their mean size), and 0.04 eV at worst."], "search": "The learned potential PET-MAD relaxed 56 starts, and then 32 changes to the lowest. Some were set aside, as it bonded to a spectator (4 starts); a spectator broke up (1 start). Another learned potential relaxed the lowest again. DFT relaxed 3 of the proposed structures.", "reaction": "CH4(g) + H2O(g) → CH2OH* + 1.5 H2(g)", "its_energy_eV": {"covered": {"rev-vdW-DF2": 1.15, "r²SCAN+rVV10": 1.14, "optB88-vdW": 1.1, "RPBE": 2.45, "range": "1.35 eV, 92% of their mean size (0.05 eV without RPBE)", "signs": "agree"}, "clean": {"rev-vdW-DF2": 0.48, "r²SCAN+rVV10": 0.46, "optB88-vdW": 0.48, "RPBE": 1.33}}, "rise_from_the_clean_face_eV": {"rev-vdW-DF2": 0.67, "r²SCAN+rVV10": 0.68, "optB88-vdW": 0.61, "RPBE": 1.12, "range": "0.51 eV, 66% of their mean size (0.07 eV without RPBE)", "signs": "agree"}, "in_rev-vdW-DF2": {"bonded": "C to 2 Mo; H to 1 Mo; O to 1 Mo", "bonded_on_the_clean_face": "C to 2 Mo; O to 1 Mo", "bonds_to_the_slab_Å": {"C1–Mo(s)": [2.26, 2.36], "H2–Mo(s)": [2.04], "O4–Mo(s)": [2.29]}, "own_bonds_Å": {"C1–H2": 1.15, "C1–H3": 1.1, "C1–O4": 1.49, "O4–H5": 0.98}, "bader_charge_e": -0.59, "bader_charges_e": {"C1": -0.06, "H2": -0.04, "H3": 0.03, "O4": -1.06, "H5": 0.54}, "work_function_eV": {"the_layer_alone": 3.08, "with_it": 2.98}, "wavenumbers_cm-1": "165 176 266 303 425 455 532 763 1062 1142 1212 1402 2419 2973 3517", "to_the_nearest_spectators_Å": ["H3–H(l) 1.87", "H5–H(l) 1.88", "O4–H(l) 2.26"], "structure_Å": "C1 0.00 0.00 1.57; H2 1.07 -0.41 1.69; H3 -0.50 -0.46 2.44; O4 0.11 1.46 1.85; H5 0.95 1.64 2.32; Mo(s) 1.11 -0.46 -0.35; Mo(s) -1.62 -0.39 -0.10; Mo(s) 0.12 2.19 -0.32; H(l) -1.95 -1.39 3.16; H(l) 1.77 3.27 2.74; H(l) -1.48 3.03 2.25"}, "run_times": ["a search for a fragment's layers with the learned potential PET-MAD (136 atoms): 2,316 s on 16 vCPUs (AMD EPYC).", "anneals by molecular dynamics, and relaxations with a learned potential, and not DFT (109 atoms): 113 s on one shared H100.", "relaxations with a learned potential, and not DFT, 2 runs (109 to 114 atoms): 1 to 2 s each on one shared H100.", "rev-vdW-DF2 relaxation of a slab in our DFT code, 8 runs (109 to 114 atoms): 72 to 183 s each on 16 vCPUs (AMD EPYC).", "rev-vdW-DF2 single point on a slab in our DFT code, with a search for lower electronic states, 4 runs (109 to 114 atoms): 26 to 398 s each on 16 vCPUs (AMD EPYC).", "a search for a fragment's poses with the learned potential PET-MAD (69 atoms): 102 s on 16 vCPUs (AMD EPYC).", "a search for a fragment's poses among spectators with the learned potential PET-MAD (114 atoms): 653 s on 16 vCPUs (AMD EPYC).", "r²SCAN+rVV10 single point on a slab in our DFT code, with a search for lower electronic states, 2 runs (109 to 114 atoms): 159 to 204 s each on 16 vCPUs (AMD EPYC).", "optB88-vdW single point on a slab in our DFT code, with a search for lower electronic states, 2 runs (109 to 114 atoms): 46 to 75 s each on 16 vCPUs (AMD EPYC).", "RPBE single point on a slab in our DFT code, with a search for lower electronic states, 2 runs (109 to 114 atoms): 42 to 58 s each on 16 vCPUs (AMD EPYC).", "rev-vdW-DF2 force constants of an adsorbate by finite differences in our DFT code (114 atoms): 511 s on 16 vCPUs (AMD EPYC)."]}